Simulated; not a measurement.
{"formula": "MgSiO3", "space_group": "R-3", "property": "orbital make-up of the electronic states", "method": {"name": "r²SCAN, with Löwdin's projections of the states", "program": "our DFT code", "known_error": "In our tests on 61 crystals, our DFT code and VASP agreed within 0.05 eV on a centre and 1 point on a share nine times in ten, but another choice of orbitals often changes a share by 10 to 60% of itself, and typically moves a centre by 0.1 eV, or by 0.3 for an early metal's d and 0.7 for a metal's p."}, "notes": ["Our DFT code projects the states on free atoms' orbitals, made orthogonal by Löwdin's method, and our own script averages over energy, so counts and shares are approximate.", "A shell's centre is the mean energy of the middle 80% of its filled states, over all its element's atoms, and its marks are the means around their 10% and 90% points. Its count includes its share of the bonds, so a formally empty shell has one too.", "What a shell has below the lowest energy that is counted, as in the 2s bands of N, O and F, is left out, so its count can be short.", "Energies are from the valence-band top, and states are counted down to −12 eV. A shell may have gaps between its marks, so its centre is a mean and needn't be a level. Weight in a distant band can pull a mark far out, and the centre too.", "The shares of the highest filled and the lowest empty state are means over any states that are degenerate with them. Those within 0.3 eV can differ, since a flatter band nearby can outweigh that state.", "The remaining notes are on the crystal's structure and ground state.", "The gap in r²SCAN is typically 20 to 30% too narrow, by our tests."], "caution": "Some of these results are doubtful; see the notes after them.", "structure": {"cell": {"a": 4.731, "c": 13.562}, "sites": [["Mg", "6c", 0, 0, 0.1404], ["Si", "6c", 0, 0, 0.3422], ["O", "18f", 0.0113, 0.3807, 0.9264]], "relaxed_in": "r²SCAN", "starting_structure": "a calculated one from the Materials Project"}, "values": {"filled_shells": {"Si 3p": {"electrons_per_atom": 0.9, "centre_eV": -4.47, "lower_mark_eV": -5.7, "upper_mark_eV": -2.1}, "O 2p": {"electrons_per_atom": 5.2, "centre_eV": -2.46, "lower_mark_eV": -5.9, "upper_mark_eV": -0.3}}, "shares_within_0.3_eV_of_the_valence_band_top_percent": {"O 2p": 98, "the rest": 2}, "shares_within_0.3_eV_of_the_conduction_band_bottom_percent": {"O 2p": 2, "Si 3p": 1, "the rest": 97}, "shares_of_the_highest_filled_state_percent": {"O 2p": 98, "the rest": 2}, "shares_of_the_lowest_empty_state_percent": {"the rest": 100}}, "ground_state": {"method": "r²SCAN", "program": "our DFT code", "energy_above_hull_meV_per_atom": 109, "magnetic_order": "none"}, "notes_on_the_results": {"notes": ["The rest of the states lies in shells that aren't named, such as most elements' outer s, or in no orbital, as between the atoms. At the conduction-band bottom it is so large that the named shells are a poor description. Most metals' empty p shells aren't projected on, so their neighbours' counts and shares take in part of that weight.", "The remaining notes are on the crystal's structure and ground state.", "The crystal lies 109 meV per atom above another structure of this formula, a measured one (COD 1548551) in space group P2_1/c."]}, "run_times": {"this_property": ["Our DFT code, r²SCAN single point with density of states (10 atoms, 7×7×7 k-mesh, 14×14×14 k-mesh for the density of states): 10 s on 16 vCPUs (AMD EPYC)."]}}